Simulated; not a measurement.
{"formula": "K2InGaBr4", "space_group": "P2/m", "property": "effective masses", "method": {"name": "r²SCAN+rVV10 without spin–orbit coupling or phonons, as the bare bands' conductivity masses, averaged over each edge's carriers at 300 K", "program": "The DFT code and BoltzTraP2 26.3.1", "known_error": "We have no test on bands as narrow as its holes', whose masses depend strongly on the functional, and whose real carriers often hop as small polarons, while in our tests the electrons' masses of 12 semiconductors were 8% off HSE06's."}, "notes": ["A carrier's mass is the harmonic mean over directions.", "The distance to the next band is the least at one k-point, among the states within 0.1 eV of the edge.", "Spin–orbit coupling on its heavy atoms can change the masses markedly.", "Coordinates of k are in the reciprocal axes of the conventional cell.", "The remaining notes are on the crystal's structure and ground state.", "The gap of a halide in r²SCAN+rVV10 is typically 25 to 35% too narrow, by our tests."], "values": {"electron_mass_mₑ": 0.48, "electron_masses_by_direction_mₑ": {"along b": 0.39, "along c": 0.4, "normal to the bc plane": 0.84}, "electron_density_of_states_mass_mₑ": 0.49, "effective_density_of_conduction_states_at_300_K_per_cm3": 8.5e+18, "conduction_bottom_at": "zone-boundary point k = (0.5, 0, 0)", "distance_to_the_next_conduction_band_eV": 0.67, "hole_mass_mₑ": 4.1, "hole_masses_by_direction_mₑ": {"at 4° from the normal to the ab plane": 2.4, "at 4° from a": 6.1, "along b": 6.6}, "hole_density_of_states_mass_mₑ": 7.9, "effective_density_of_valence_states_at_300_K_per_cm3": 5.6e+20, "valence_top_at": "zone-boundary point k = (0, 0, 0.5)", "distance_to_the_next_valence_band_eV": 0.51}, "structure": {"cell": {"a": 7.939, "b": 4.575, "c": 7.953, "beta": 109.35}, "sites": [["K", "1a", 0, 0, 0], ["K", "1f", 0, 0.5, 0.5], ["In", "1e", 0.5, 0.5, 0], ["Ga", "1g", 0.5, 0, 0.5], ["Br", "2m", 0.2498, 0, 0.7418], ["Br", "2n", 0.2554, 0.5, 0.2594]], "relaxed_in": "r²SCAN+rVV10", "starting_structure": "a calculated one from the Alexandria database"}, "ground_state": {"method": "r²SCAN+rVV10", "program": "dft", "energy_above_hull_meV_per_atom": 103, "magnetic_order": "none"}, "run_times": {"this_property": ["r²SCAN+rVV10 single point with band energies, 5 runs (8 atoms, 32 k-points): from 7 s (bands at 320 k-points) to 13 s (bands at 281 k-points) on 16 vCPUs (Intel Xeon), summing to 52 s.", "r²SCAN+rVV10 single point with band energies (8 atoms, 32 k-points, bands at 5 k-points): 11 s on 4 vCPUs (Intel Xeon).", "BoltzTraP2, band interpolation and Boltzmann transport (8 atoms, 2 bands, 573 irreducible k-points): 26 s on 4 vCPUs (AMD EPYC).", "Together these used 16 vCPU-minutes."]}}